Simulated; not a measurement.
{"formula": "Gd4OsCl4", "space_group": "C2/c", "property": "band gap", "method": {"name": "HSE06, without phonons or spin–orbit coupling, but for the values that name the coupling", "program": "dft", "known_error": "In our tests on 13 compounds of Ru, Rh or Os without moments, to which it gave under 2.3 eV, HSE06's gap was always wider than the measured one, by 0.35 eV on average."}, "notes": ["That is with the moments along c, and is only an estimate, since a magnet's band edges may be other states in the two methods.", "Coordinates of k are in the reciprocal axes of the conventional cell.", "The remaining notes are on the crystal's structure and ground state.", "A non-collinear magnetic order, of which none was calculated, may be lower.", "r²SCAN+rVV10 can choose the wrong magnetic order, or give one to a crystal that really has none."], "caution": "The crystal's structure or ground state is in some doubt; see the notes after the results.", "values": {"band_gap_eV": 1.11, "gap_type": "direct", "valence_top_at": "zone-boundary point k = (0.5, 0.5, 0)", "conduction_bottom_at": "zone-boundary point k = (0.5, 0.5, 0)", "least_direct_gap_eV": 1.11, "band_gap_with_spin_orbit_eV": 1.02}, "structure": {"cell": {"a": 12.259, "b": 12.07, "c": 6.515, "beta": 90.3}, "sites": [["Gd", "8f", 0.0771, 0.1838, 0.4879], ["Gd", "8f", 0.1813, 0.0776, 0.007], ["Os", "4e", 0, 0.9942, 0.25], ["Cl", "8f", 0.1189, 0.3018, 0.0919], ["Cl", "8f", 0.1992, 0.3846, 0.593]], "relaxed_in": "r²SCAN+rVV10", "starting_structure": "a guess, made by putting other elements into another crystal's structure, and relaxing or resizing it with learned potentials"}, "ground_state": {"method": "r²SCAN+rVV10", "program": "dft", "energy_above_hull_meV_per_atom": 0, "band_gap_eV": 0.66, "band_gap_with_spin_orbit_eV": 0.57, "magnetic_order": "antiferromagnetic", "kind_of_order_is_decided_in_this_method": false}, "notes_on_the_results": {"notes": ["The valence bands are as high at the zone-boundary point k = (1, 0, 0), to within 0.01 eV.", "The gap with spin–orbit coupling is HSE06's, less the 0.09 eV that the coupling takes from the gap in r²SCAN+rVV10 on this structure.", "The remaining notes are on the crystal's structure and ground state.", "The magnetic order is undecided, since the lowest states are too close to rank with confidence.", "The gap depends on the order: in r²SCAN+rVV10 and on the same k-points, another state, with a net moment of 7.0 μB per formula unit, has a gap that is 0.17 eV narrower."]}, "run_times": {"this_property": ["HSE06 single point with band energies (18 atoms, 16 k-points, bands at 1 k-point, spin-polarised): 2.6 min on 16 vCPUs (Intel Xeon).", "HSE06 single point with band energies (18 atoms, 16 k-points, bands at 1 k-point, spin-polarised): 1.8 min on 32 vCPUs (Intel Xeon).", "PBEsol+U single point, 2 runs (18 atoms, 8 k-points, spin-polarised): 26 to 50 s each on 4 vCPUs (Intel Xeon).", "PBEsol+U search for the lowest filling of the orbitals (18 atoms, 8 k-points, spin-polarised, light settings): 1.8 min on 4 vCPUs (Intel Xeon).", "Together these used 1.8 vCPU-hours."]}}